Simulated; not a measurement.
{"formula": "Gd(OH)2I", "space_group": "P2_1/m", "property": "altermagnetism and spin splitting", "method": {"name": "r²SCAN+rVV10", "program": "dft", "known_error": "Its classing of a given order agreed with a second analysis for all 137 antiferromagnets in our tests, so it is as sure as the calculated order and structure."}, "notes": ["These values belong to the calculated collinear order, which may well not be the real one, and another order would have others.", "The values leave out spin–orbit coupling.", "The remaining notes are on the crystal's structure and ground state.", "The gap in r²SCAN+rVV10 is typically 20 to 30% too narrow, by our tests.", "With spin–orbit coupling a gap in r²SCAN+rVV10 is usually too narrow, so it needn't be nearer the real one than the gap without.", "r²SCAN+rVV10 can choose the wrong magnetic order, or give one to a crystal that really has none."], "structure": {"cell": {"a": 6.342, "b": 3.86, "c": 7.448, "beta": 109.44}, "sites": [["Gd", "2e", 0.2081, 0.25, 0.3997], ["O", "2e", 0.0555, 0.25, 0.6468], ["O", "2e", 0.6071, 0.25, 0.4314], ["H", "2e", 0.1591, 0.25, 0.7764], ["H", "2e", 0.612, 0.25, 0.3028], ["I", "2e", 0.7198, 0.25, 0.9248]], "relaxed_in": "r²SCAN+rVV10", "starting_structure": "a calculated one, made by putting other elements into a structure from the Materials Project or the Crystallography Open Database and relaxing it with the learned potential PET-OMat"}, "values": {"is_altermagnet": false, "largest_spin_moment_within_a_sphere_μB": 6.89}, "ground_state": {"method": "r²SCAN+rVV10", "program": "dft", "energy_above_hull_meV_per_atom": 0, "magnetic_order": "antiferromagnetic"}, "notes_on_the_results": {"notes": ["In the calculated order, spins are opposed in all of the Gd–Gd pairs at 3.86 Å and in half at 3.94 Å. The real crystal's pattern can be another.", "It isn't an altermagnet, since a translation takes one spin's atoms to the other's, which makes the two spins' bands the same at every k-point. None of the orders that were searched is one."]}}